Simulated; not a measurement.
{"formula": "CuCrS2", "space_group": "R3m", "property": "band gap and magnetic moments under pressure", "method": {"name": "r²SCAN, from cells of slightly less and more volume with the shape and atoms relaxed, at 0 K", "program": "dft", "known_error": "In our tests of r²SCAN on nine mostly stiff crystals without moments, the gap's dE/d ln V was on average 1.0 eV from the measured one and its dE/dP 7 meV per GPa, though a soft crystal's error per GPa can be many times that, and those tests say nothing of a magnet's slopes."}, "notes": ["The remaining notes are on the crystal's structure and ground state.", "r²SCAN can choose the wrong magnetic order, or give one to a crystal that really has none."], "caution": "Some of these results are doubtful; see the notes after them.", "values": {"gap_slope_with_pressure_meV_per_GPa": 0.9, "gap_slope_with_log_volume_eV": -0.08, "least_direct_gap_slope_with_log_volume_eV": -1.64, "log_moment_slope_with_log_volume": 0.48, "hydrostatic_bulk_modulus_GPa": 99.5}, "structure": {"cell": {"a": 3.512, "c": 18.345}, "sites": [["Cu", "3a", 0, 0, 0], ["Cr", "3a", 0, 0, 0.1466], ["S", "3a", 0, 0, 0.4007], ["S", "3a", 0, 0, 0.8807]], "relaxed_in": "r²SCAN", "starting_structure": "a measured one from the Crystallography Open Database"}, "ground_state": {"method": "r²SCAN", "program": "dft", "energy_above_hull_meV_per_atom": 10, "band_gap_eV": 0.85, "magnetic_order": "antiferromagnetic"}, "notes_on_the_results": {"notes": ["With 2% less and more volume (steps of 0.02 in ln V), and the shape and atoms relaxed, in the same magnetic order, the pressure changes by +2.08 and −1.90 GPa, which is a bulk modulus of 99.5 GPa. Each 1% of volume changes a by 0.40% and c by 0.21%.", "The r²SCAN gap changes by 0 meV when squeezed and by −3 meV when stretched, so dE/d ln V is −0.08 eV and dE/dP is 0.9 meV per GPa. The two sides differ, so that slope is rough.", "The least direct gap changes by +31 meV when squeezed and by −35 meV when stretched, so its dE/d ln V is −1.64 eV and its dE/dP is 16.5 meV per GPa.", "The integral of the spin density's size, which is 0.84 μB per atom, changes by −0.94% when squeezed and by +0.98% when stretched, so d ln m/d ln V is 0.48.", "A slope of under 1 eV in the volume is within the method's error, so even its sign is unsure.", "The remaining notes are on the crystal's structure and ground state.", "Learned potentials relaxed some other structures of this formula and put them higher, and DFT didn't calculate them, so one may still be lower.", "Without a U, the gap in r²SCAN of a compound with moments on an open d shell can be several times too narrow."]}, "run_times": {"this_property": ["r²SCAN relaxation in a fixed cell, 5 runs (8 atoms, 289 k-points, spin-polarised): from 7 s (1 step) to 11 s (4 steps) on 16 vCPUs (AMD EPYC), summing to 47 s.", "r²SCAN single point with band energies, 3 runs (8 atoms, 289 k-points, spin-polarised): from 12 s (bands at 23 k-points) to 16 s (bands at 42 k-points) on 4 vCPUs (AMD EPYC), summing to 42 s.", "Together these used 15 vCPU-minutes."]}}